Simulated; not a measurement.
{"series": "Guests making the same hops into vacancies of amorphous Ta₂N, in which only the guest changes", "guest": "B", "host": "amorphous Ta₂N", "what": "One B atom on a site of Ta, hopping into a vacancy of that site's element beside it. A real glass needn't diffuse by vacancies, which can close up, above all when it's warm.", "method": "Plane-wave PAW DFT in our DFT code, in neutral cells at the host's own lattice, with a Gaussian smearing of 0.1 eV and no vibrational terms. r²SCAN relaxed the atoms to about 0.025 eV/Å, and ran climbing-image elastic bands to 0.06, at the one k-point (¼, ¼, ¼) and without the program's default test that a top has only one unstable direction. Its energies are single points with a search for lower electronic states, on a shifted 2×2×2 mesh, with a smooth cutoff centred on 510 eV, and are extrapolated to no smearing. PBEsol and RPBE have the same structures, scaled to the host's volume in that functional, with no relaxation or search of their own, so a very low barrier can come out negative. They start from r²SCAN's state, or for a foreign guest from V to Ni afresh, with a moment on it.", "search": "The learned potential PET-MAD-S 1.6 tried 24 random vacancies, each with up to three of its nearest like atoms. 23 stayed open at both ends of a hop with a barrier, and each took its easiest such hop. r²SCAN ran 12 of them for the host's own atom, and these are among those that it confirmed. So they aren't a fair sample of all its sites, and probably favour that atom over a guest. A guest starts from that atom's band. The potential also relaxed three bowed paths for it, and r²SCAN ran the lowest that went another way, if that was about as low. Other neighbours' hops, and the vacancy's way back round the guest, weren't tried.", "definitions": "The substitution energy is that of exchanging a host atom for the guest, with both elements as reservoirs. It and the binding count from any lower state to which the host relaxed once its atom was put back (host_settled_by_eV). A vacancy's formation energy is against its own element too. The binding is positive where the guest makes the vacancy cheaper to form. The barrier is the path's top over its start. The activation over the host's own atom is the guest's barrier, less that atom's on the same hop and less the binding. An element's reference is its crystal, relaxed in each functional: α-rhombohedral B; body-centred cubic Ta. A rate is (kT/h) exp(−barrier/kT), with that prefactor assumed, for a guest that is already at the start. It ignores the hop back, and so is no rate of diffusion. Neighbours lie within 0.45 Å of the sum of the two covalent radii. Charges and volumes are Bader's, and are null where the program warned of unstable basins at or beside the guest, and for Be, whose charges proved erratic. Moments are Hirshfeld's, and in a host that is otherwise no magnet a small one on the cell alone may be an artefact. atoms_near lists those within 3.6 Å of the guest, by their x, y and z from it in Å. band is at the one k-point, and gives each image's distance of the guest from its start in Å, and its energy in eV. Of the other bands, an unfinished one was usually stopped as too high, so its top is no saddle, and one to no well ends under 0.05 eV below its top. band's_warnings are the program's own codes. estimated_change_at_a_relaxed_volume_eV comes from the pressures and the bulk modulus, and isn't included in any value.", "lab_check": "This sort of host hasn't been checked. In metallic glasses, changes between guests in the main method's mean activation over the host's own atom missed those in measured activation energies of diffusion by 105% of their size.", "known_errors": "Sites differ, and one guest's barriers in one host scatter by a median 60% of their mean. A missed path leaves a barrier too high. Twice as many bowed paths from another seed moved 48 barriers by a mean of 0.000 eV (0.0% of their mean size). Going from the one k-point to the mesh moved 1309 barriers of voids and vacancies by a mean of 0.05 eV (5% of their mean size), and a 3×3×3 mesh then moved 16 voids' barriers by a mean of 0.02 eV (1% of their mean size). VASP's r²SCAN, on the same structures, differed from 23 barriers by a mean of 0.005 eV (0.5% of their mean size). The test of a top's order left 13 voids' barriers unchanged, 12 of them in metallic glasses. Three more, in trial cells of nitrides, gave no comparison, as the repeat found a lower start. No larger cell was tried.", "the_host": {"cells": "3 periodic cells with no surface, chosen from four or five for a low energy and no strong Bragg peak, though so small a cell can be partly ordered or demixed. Learned potentials quenched them from the melt (NEP89, under 1 GPa, at about 600 K/ps; PET-MAD-S 1.6 at about 3000 K/ps), with springs to keep hot anions from pairing. The learned PET-MAD-S 1.6 annealed each briefly and kept whichever of 460 or more local disturbances, swaps of unlike atoms among them, lowered it, and r²SCAN relaxed it to about zero stress. Such a glass can still settle further, and a deposited film can be more porous, less pure or crystalline.", "atoms_in_a_cell": {"N": 36, "Ta": 72}, "in_r²SCAN_without_spin": {"density_g_cm3": 14.87, "one_cell's_rough_bulk_modulus_GPa": 240, "states_at_the_Fermi_level_per_eV_and_atom": 0.42, "mean_Bader_charges_e": {"N": -1.76, "Ta": 0.88}}}, "over_the_hops": {"on_Ta_sites": {"substitution_energy_eV": {"count": 4, "mean": {"r²SCAN": 1.22, "PBEsol": 1.31, "RPBE": 1.07}, "r²SCAN's_range": [0.66, 1.79], "r²SCAN's_standard_error": 0.23, "methods'_agreement_beyond_0.05_eV": {"on_each_member's_sign": {"agree": 4, "disagree": 0}, "on_each_pair's_order": {"agree": 5, "disagree": 1}}}, "binding_to_the_vacancy_eV": {"count": 2, "mean": {"r²SCAN": -0.01, "PBEsol": -0.1, "RPBE": 0.01}, "r²SCAN's_range": [-0.15, 0.12], "r²SCAN's_standard_error": 0.13, "methods'_agreement_beyond_0.05_eV": {"on_each_member's_sign": {"agree": 2, "disagree": 0}, "on_each_pair's_order": {"agree": 1, "disagree": 0}}}, "barrier_eV": {"count": 3, "mean": {"r²SCAN": 0.43, "PBEsol": 0.37, "RPBE": 0.44}, "r²SCAN's_range": [0.05, 0.72], "r²SCAN's_standard_error": 0.2, "methods'_agreement_beyond_0.05_eV": {"on_each_member's_sign": {"agree": 2, "disagree": 0, "too_close_to_tell": 1}, "on_each_pair's_order": {"agree": 3, "disagree": 0}}}, "activation_over_the_host's_own_atom_eV": {"count": 2, "mean": {"r²SCAN": -0.54, "PBEsol": -0.43, "RPBE": -0.55}, "r²SCAN's_range": [-0.56, -0.52], "r²SCAN's_standard_error": 0.02, "methods'_agreement_beyond_0.05_eV": {"on_each_member's_sign": {"agree": 2, "disagree": 0}, "on_each_pair's_order": {"agree": 0, "disagree": 1}}}}}, "hops": [{"hop": 1, "cell": 1, "between_sites_of": "Ta", "no_barrier": "Beside this guest, a host atom (N) moved into the vacancy, so the guest doesn't make this hop.", "left_the_site": "With no vacancy beside it, the guest slid 1.6 Å off the site.", "no_binding": "The vacancy didn't stay open beside this guest.", "substitution_energy_eV": {"r²SCAN": 0.66, "PBEsol": 0.82, "RPBE": 0.54}, "barrier_of_the_host's_own_atom_eV": {"r²SCAN": 0.29, "PBEsol": 0.47, "RPBE": 0.35}, "vacancy's_formation_energy_with_no_guest_eV": {"r²SCAN": 2.66, "PBEsol": 2.77, "RPBE": 2.37}, "in_r²SCAN": {"with_no_vacancy": {"distance_from_the_site_Å": 1.6, "neighbours": {"N": {"count": 1, "shortest_Å": 1.43, "mean_Å": 1.43}, "Ta": {"count": 5, "shortest_Å": 2.32, "mean_Å": 2.51}}, "charge_e": 0.02, "volume_Å³": 10.2, "moment_μB": 0.0}, "at_the_start": {"neighbours": {"N": {"count": 3, "shortest_Å": 1.43, "mean_Å": 1.46}, "Ta": {"count": 2, "shortest_Å": 2.5, "mean_Å": 2.57}}, "charge_e": 2.27, "volume_Å³": 1.9, "moment_μB": 0.0}}}, {"hop": 2, "cell": 1, "between_sites_of": "Ta", "left_the_site": "With no vacancy beside it, the guest slid 1.0 Å off the site.", "doubts": ["Some of these results are doubtful; see the notes after them."], "barrier_eV": {"r²SCAN": 0.72, "PBEsol": 0.6, "RPBE": 0.74}, "end_over_start_eV": {"r²SCAN": 0.29, "PBEsol": 0.16, "RPBE": 0.34}, "substitution_energy_eV": {"r²SCAN": 1.22, "PBEsol": 1.3, "RPBE": 1.02}, "binding_to_the_vacancy_eV": {"r²SCAN": 0.12, "PBEsol": 0.14, "RPBE": 0.09}, "activation_over_the_host's_own_atom_eV": {"r²SCAN": -0.56, "PBEsol": -0.63, "RPBE": -0.5}, "barrier_of_the_host's_own_atom_eV": {"r²SCAN": 1.17, "PBEsol": 1.09, "RPBE": 1.15}, "vacancy's_formation_energy_with_no_guest_eV": {"PBEsol": 1.79, "RPBE": 1.34}, "log10_of_the_hop's_rate_per_s": {"100 °C": {"r²SCAN": 3.2, "PBEsol": 4.8, "RPBE": 2.9, "spread": 1.9}, "400 °C": {"r²SCAN": 7.8, "PBEsol": 8.7, "RPBE": 7.6, "spread": 1.1}}, "in_r²SCAN": {"with_no_vacancy": {"distance_from_the_site_Å": 1.0, "neighbours": {"N": {"count": 2, "shortest_Å": 1.46, "mean_Å": 1.47}, "Ta": {"count": 5, "shortest_Å": 2.21, "mean_Å": 2.48}}, "charge_e": 0.89, "volume_Å³": 5.1, "moment_μB": 0.0}, "at_the_start": {"neighbours": {"N": {"count": 2, "shortest_Å": 1.45, "mean_Å": 1.48}, "Ta": {"count": 4, "shortest_Å": 2.17, "mean_Å": 2.5}}, "charge_e": 0.95, "volume_Å³": 6.2, "moment_μB": 0.0}, "at_the_top": {"neighbours": {"N": {"count": 2, "shortest_Å": 1.44, "mean_Å": 1.7}, "Ta": {"count": 5, "shortest_Å": 2.4, "mean_Å": 2.59}}, "charge_e": 0.51, "volume_Å³": 8.3, "moment_μB": 0.0, "atoms_near": "N -0.82 -1.04 -0.57; N 1.64 -0.88 0.57; Ta -1.01 1.83 1.19; Ta -1.21 1.26 -1.87; Ta 0.88 -2.38 -0.67; Ta 1.24 2.19 -0.89; Ta -2.64 -0.23 0.55; N -0.77 2.99 -0.50; N 2.77 0.63 -1.43; N 1.03 0.32 3.01; Ta 1.43 -1.56 2.50; N -2.15 -1.46 2.08; Ta 3.29 0.59 0.58; N -0.39 0.25 -3.38; Ta 1.61 2.06 2.21; Ta -2.18 -2.20 -1.56"}, "moving_most_across_the_top": "N, 1.9 Å from the guest", "at_the_end": {"neighbours": {"N": {"count": 2, "shortest_Å": 1.49, "mean_Å": 1.51}, "Ta": {"count": 5, "shortest_Å": 2.43, "mean_Å": 2.63}}, "charge_e": 0.85, "volume_Å³": 7.1, "moment_μB": 0.0}, "jump_Å": 2.74, "neighbours_left_behind": 5, "other_atoms_that_moved_over_1_Å": ["N 1.2"], "band": [[0.0, 0.0], [1.1, 0.47], [1.4, 0.08], [2.2, 0.14], [2.5, 0.43], [2.9, -0.57], [2.9, -0.45], [2.8], [2.7, 0.13]], "band's_warnings": ["neb_end_point"], "other_bands'_tops_eV": ["0.81 (unfinished)"], "moved_with_spin": false, "rise_in_the_cell's_pressure_from_start_to_top_GPa": -1.04, "estimated_change_at_a_relaxed_volume_eV": {"barrier": -0.11}}, "notes_on_the_results": {"doubts": ["Between its ends the band dips 0.6 eV below both, so the barrier isn't that of leaving the lowest state on the way.", "At the end, a host atom lies over 1 Å from its place in the hop of the host's own atom."]}}, {"hop": 3, "cell": 2, "between_sites_of": "Ta", "doubts": ["Some of these results are doubtful; see the notes after them."], "barrier_eV": {"r²SCAN": 0.05, "PBEsol": 0.02, "RPBE": 0.05}, "end_over_start_eV": {"r²SCAN": -0.86, "PBEsol": -0.83, "RPBE": -0.84}, "substitution_energy_eV": {"r²SCAN": 1.21, "PBEsol": 1.14, "RPBE": 1.14}, "binding_to_the_vacancy_eV": {"r²SCAN": -0.15, "PBEsol": -0.33, "RPBE": -0.06}, "activation_over_the_host's_own_atom_eV": {"r²SCAN": -0.52, "PBEsol": -0.23, "RPBE": -0.6}, "barrier_of_the_host's_own_atom_eV": {"r²SCAN": 0.72, "PBEsol": 0.58, "RPBE": 0.71}, "vacancy's_formation_energy_with_no_guest_eV": {"r²SCAN": 1.71, "PBEsol": 1.98, "RPBE": 1.4}, "log10_of_the_hop's_rate_per_s": {"100 °C": {"r²SCAN": 12.2, "PBEsol": 12.6, "RPBE": 12.2, "spread": 0.4}, "400 °C": {"r²SCAN": 12.8, "PBEsol": 13.0, "RPBE": 12.8, "spread": 0.2}}, "in_r²SCAN": {"with_no_vacancy": {"distance_from_the_site_Å": 0.6, "neighbours": {"N": {"count": 1, "shortest_Å": 1.52, "mean_Å": 1.52}, "Ta": {"count": 5, "shortest_Å": 2.4, "mean_Å": 2.51}}, "charge_e": -0.19, "volume_Å³": 11.0, "moment_μB": 0.0}, "at_the_start": {"neighbours": {"Ta": {"count": 5, "shortest_Å": 2.22, "mean_Å": 2.4}}, "charge_e": -1.32, "volume_Å³": 15.6, "moment_μB": 0.0, "atoms_near": "Ta -1.64 -1.49 -0.10; Ta 0.60 1.92 -0.96; Ta 0.36 -0.84 2.16; Ta -1.85 1.40 0.62; Ta -1.51 0.48 -2.30; N 0.12 2.68 0.87; N -1.24 -1.60 -2.11; N 2.14 -1.12 -1.81; N -1.37 2.39 -1.26; Ta 2.24 -2.21 -0.15; N -3.05 -0.28 1.00; N -1.42 -2.27 2.06; N 1.21 -2.88 1.44; N 1.12 0.92 3.17"}, "at_the_top": {"neighbours": {"Ta": {"count": 5, "shortest_Å": 2.26, "mean_Å": 2.43}}, "charge_e": -1.28, "volume_Å³": 15.6, "moment_μB": 0.0, "atoms_near": "Ta -1.68 -1.52 -0.04; Ta 0.50 1.99 -0.96; Ta 0.31 -0.89 2.20; Ta -1.90 1.33 0.67; Ta -1.60 0.45 -2.26; N 0.03 2.65 0.92; N -1.28 -1.63 -2.05; N 2.00 -1.30 -1.77; N -1.51 2.36 -1.19; Ta 2.16 -2.34 -0.08; N -3.12 -0.34 1.06; Ta 3.03 0.49 -1.48; N -1.47 -2.32 2.10; N 1.05 0.86 3.22; N 1.14 -2.97 1.51"}, "moving_most_across_the_top": "Ta, 3.4 Å from the guest", "at_the_end": {"neighbours": {"Ta": {"count": 6, "shortest_Å": 2.31, "mean_Å": 2.45}}, "charge_e": -1.36, "volume_Å³": 14.0, "moment_μB": 0.0}, "jump_Å": 2.67, "neighbours_left_behind": 3, "other_atoms_that_moved_over_1_Å": ["Ta 1.2"], "band": [[0.0, 0.0], [0.1, 0.1], [0.5, -0.01], [1.5, -0.04], [2.4, -0.61], [2.6, -0.88], [2.8, -0.9], [2.8, -0.41], [2.9, -0.49], [2.8, -1.16], [2.7, -0.89]], "band's_warnings": ["neb_end_point"], "other_bands'_tops_eV": ["0.10"], "moved_with_spin": false, "rise_in_the_cell's_pressure_from_start_to_top_GPa": -0.31, "estimated_change_at_a_relaxed_volume_eV": {"barrier": -0.01}}, "notes_on_the_results": {"doubts": ["At the start, a host atom lies over 1 Å from its place in the hop of the host's own atom.", "At the end, the guest lies over 1 Å from its place in the hop of the host's own atom."]}}, {"hop": 4, "cell": 3, "between_sites_of": "Ta", "left_the_site": "With no vacancy beside it, the guest slid 1.5 Å off the site.", "no_binding": "The guest's places with and without the vacancy are 2.1 Å apart, so the difference between two sites would count as binding.", "doubts": ["At the start, the guest lies over 1 Å from its place in the hop of the host's own atom."], "barrier_eV": {"r²SCAN": 0.52, "PBEsol": 0.49, "RPBE": 0.54}, "end_over_start_eV": {"PBEsol": -2.71, "RPBE": -2.66}, "substitution_energy_eV": {"r²SCAN": 1.79, "PBEsol": 1.98, "RPBE": 1.58}, "barrier_of_the_host's_own_atom_eV": {"r²SCAN": 0.5, "PBEsol": 0.61, "RPBE": 0.48}, "vacancy's_formation_energy_with_no_guest_eV": {"PBEsol": 2.78, "RPBE": 2.59}, "log10_of_the_hop's_rate_per_s": {"100 °C": {"r²SCAN": 5.9, "PBEsol": 6.3, "RPBE": 5.6, "spread": 0.7}, "400 °C": {"r²SCAN": 9.3, "PBEsol": 9.5, "RPBE": 9.1, "spread": 0.4}}, "in_r²SCAN": {"with_no_vacancy": {"distance_from_the_site_Å": 1.5, "neighbours": {"N": {"count": 2}, "Ta": {"count": 5, "shortest_Å": 2.29, "mean_Å": 2.49}}, "charge_e": 0.71, "volume_Å³": 6.9, "moment_μB": 0.0}, "at_the_start": {"neighbours": {"N": {"count": 3, "shortest_Å": 1.45, "mean_Å": 1.5}, "Ta": {"count": 3, "shortest_Å": 2.46, "mean_Å": 2.53}}, "charge_e": 2.16, "volume_Å³": 2.5, "moment_μB": 0.0, "atoms_near": "N -0.04 -1.26 0.71; N 0.33 -0.13 -1.47; N -0.63 1.28 0.59; Ta -2.02 -0.37 1.35; Ta -1.32 1.60 -1.44; Ta 0.22 -2.34 -1.09; N 3.10 0.13 -0.25; N 1.97 2.47 0.54; Ta 2.51 -0.86 -1.84; Ta 0.32 3.46 0.00; N -2.51 -2.36 0.64; Ta 0.79 0.99 -3.28; Ta -0.77 -3.04 1.67; Ta -1.75 -0.56 -3.09"}, "at_the_top": {"neighbours": {"N": {"count": 2, "shortest_Å": 1.38, "mean_Å": 1.39}, "Ta": {"count": 3, "shortest_Å": 2.38, "mean_Å": 2.64}}, "charge_e": 2.01, "volume_Å³": 3.7, "moment_μB": 0.0}, "moving_most_across_the_top": "the guest", "at_the_end": {"neighbours": {"Ta": {"count": 6, "shortest_Å": 2.31, "mean_Å": 2.51}}, "charge_e": -1.34, "volume_Å³": 15.1, "moment_μB": 0.0}, "jump_Å": 3.68, "neighbours_left_behind": 6, "other_atoms_that_moved_over_1_Å": [], "band": [[0.0, 0.0], [0.5, 0.6], [1.0, 0.09], [1.3, -0.46], [1.8, -1.44], [2.2, -1.85], [2.6, -1.89], [2.8, -2.67], [3.0, -2.54], [3.5, -2.55], [3.7, -2.74]], "band's_warnings": ["neb_end_point"], "other_bands'_tops_eV": ["0.60"], "moved_with_spin": false, "rise_in_the_cell's_pressure_from_start_to_top_GPa": 0.03, "estimated_change_at_a_relaxed_volume_eV": {"barrier": 0.0}}}], "run_times": ["r²SCAN relaxations and elastic bands in our DFT code, for a hop into a vacancy, 8 runs (107 atoms): 40 to 179 s each on one H200.", "searches for lower electronic states, and single points in r²SCAN, PBEsol and RPBE, in our DFT code, 14 runs (107 to 108 atoms): 46 to 171 s each on one H200.", "a search for paths on the learned potential PET-MAD-S 1.6, 4 runs (107 atoms): 926 to 1,232 s each on 4 vCPUs (AMD EPYC).", "r²SCAN relaxations in our DFT code, of a guest on the host's site, 4 runs (108 atoms): 648 to 1,035 s each on 8 vCPUs (AMD EPYC).", "r²SCAN relaxation of an element's crystal in our DFT code, 2 runs (1 to 12 atoms): 8 to 11 s each on 8 vCPUs (AMD EPYC).", "PBEsol relaxation of an element's crystal in our DFT code, 2 runs (1 to 12 atoms): 7 to 8 s each on 8 vCPUs (AMD EPYC).", "RPBE relaxation of an element's crystal in our DFT code, 2 runs (1 to 12 atoms): 7 to 9 s each on 8 vCPUs (AMD EPYC).", "searches for lower electronic states, and single points in r²SCAN, PBEsol and RPBE, in our DFT code (108 atoms): 56 s on one H100."]}